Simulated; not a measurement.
{"formula": "Pd3Zn7", "space_group": "C2/m", "property": "optical response and colour of a metal", "method": {"name": "r²SCAN", "program": "dft", "known_error": "In our tests on 21 metals, its reflectance near 633 nm missed the measured one by 4 percentage points in the median, but by 19 to 28 in copper, TiN and AuAl₂, and in an earlier test by 38 in VN."}, "notes": ["The spectrum is that of independent particles, without local fields or spin–orbit coupling. The free electrons' damping isn't calculated, but taken as 0.1 eV. The transitions between bands are smeared by 0.1 eV, and their lifetimes, which would smooth peaks and dips, are left out.", "A reflectance is a flat surface's at normal incidence, and the colour is that of its mirror reflection in daylight. They and ε are means over polarisations. The film is free-standing and has that mean ε, and the sunlight is AM1.5G. The sphere is far smaller than the wavelength, and a value for a range is a mean over photon energy.", "The lowest plasmon is taken as the first energy at which ε₁ rises through zero with an ε₂ under 2, or under 5 if that zero is sharp. The strongest peak of energy loss can lie far higher. Over 8 eV ε₁ often grazes zero, so the plasmon can be many eV wide, and another zero could have counted. Its energy hasn't been tested against measurement."], "structure": {"cell": {"a": 13.921, "b": 3.825, "c": 5.378, "beta": 102.95}, "sites": [["Pd", "2a", 0, 0, 0], ["Pd", "4i", 0.1916, 0, 0.6133], ["Zn", "2c", 0, 0, 0.5], ["Zn", "4i", 0.2016, 0, 0.116], ["Zn", "4i", 0.395, 0, 0.6937], ["Zn", "4i", 0.4015, 0, 0.1941]], "relaxed_in": "r²SCAN", "starting_structure": "a calculated one from the Alexandria database"}, "values": {"unscreened_plasma_energy_of_free_electrons_eV": 7.54, "least_unscreened_plasma_energy_over_polarisations_eV": 6.81, "polarisation_of_plasmon_and_onset": "in the direction in which the crystal conducts best", "lowest_plasmon_eV": 13.51, "interband_onset_eV": null, "reflectance_percent": {"450 nm": 47, "550 nm": 57, "633 nm": 78, "650 nm": 81}, "permittivity_at_633_nm": {"ε1": -11, "ε2": 6.3}, "interband_ε2": {"0.5 eV": 70, "0.75 eV": 27, "1 eV": 16, "1.25 eV": 13, "1.5 eV": 8.9, "2 eV": 5.6, "3 eV": 9.1, "5 eV": 6.5}, "plasmonic_quality_−ε1/ε2_at_633_nm": 1.8, "colour_CIELAB": {"L*": 82, "a*": 9, "b*": 12, "C*": 15}, "sunlight_absorbed_by_an_opaque_piece_percent": 24, "daylight_through_a_10_nm_film_percent": 44, "width_of_hyperbolic_range_eV": 0.0, "absorption_of_a_small_sphere_in_water_um2_per_um3": {"400 to 700 nm": 27, "700 to 1350 nm": 1.9}, "mean_interband_ε2_from_800_to_2500_nm": 22}, "ground_state": {"method": "r²SCAN", "program": "dft", "energy_above_hull_meV_per_atom": 21, "magnetic_order": "none"}, "notes_on_the_results": {"notes": ["The free electrons' plasma energy is 7.54 eV (7.9 at 5° from c, 7.8 along b and 6.8 nearly perpendicular to the bc plane). The plasmon is given for light polarised in the direction in which the crystal conducts best. With the transitions between bands, the lowest plasmon lies at 13.51 eV, where that polarisation's ε₁ rises through zero and ε₂, with the free electrons' part, is 1.4.", "Up to 8 eV, the mean ε₂ of the transitions between bands has a local peak of 9.2 at 3.1 eV. For light polarised in the direction in which the crystal conducts best, the ε₂ of the transitions between bands is already over 1 at 0.3 eV, the lowest energy that is looked at, so no onset is given. A clear window, in which it stays under 1 just above the plasmon, is looked for only where the plasmon lies under 5 eV.", "At 633 nm, depending on the polarisation, the reflectance runs from 77 to 79%, a contrast of 2 points.", "The absorption of a small sphere of it in water has no strong, clear peak between 0.5 and 5 eV, but rises to 78 μm² per μm³ by 5 eV. The sphere's plasmon needs ε₁ near −3.5 and a small ε₂."]}, "run_times": {"this_property": ["r²SCAN single point with independent-particle optics (10 atoms, 450 k-points, 131 bands, k·p interpolation between the k-points): 73 s on 16 vCPUs (AMD EPYC)."]}}